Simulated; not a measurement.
{"material": "amorphous Hf₀.₇La₀.₃O₁.₅₉N₀.₁₈ on GaN", "family": "amorphous insulators on GaN and silicon carbide", "design": {"channel": "GaN", "host": "Hf", "guest": "La", "share": 0.3, "nitrogen": 0.1}, "what": "one cell of amorphous Hf₀.₇La₀.₃O₁.₅₉N₀.₁₈", "formula": "Hf24La10N6O54", "method": "Quenched from the melt with the learned potential PET-MAD, which also gave the vibrations, and relaxed with its cell in r²SCAN (our DFT code). The gap with vibrations is from one snapshot, so its difference from the gap at rest is noisy. A gap is at Γ. It passes over one filled level for every 20 anions, and up to as many empty ones that are spread over fewer than ten atoms. The optical permittivity is from r²SCAN in VASP.", "check_against_measurements": {"summary": "Barriers for holes were compared with 18 photoemission values from three groups, mostly of simple oxides on GaN. A change of insulator within one group's values was 0.63 eV off, against 1.03 eV for predicting no change, but among the metal oxides alone it was hardly better than predicting no change. Barriers for electrons failed the same check (1.6 eV off, no better than no change), and oxynitrides, the interface's own dipole and the other properties are unchecked.", "properties": {"barrier for holes": {"bar": "missed, with an error in a change of 0.63 eV, where 0.5 was allowed and predicting no change gives 1.03", "least_change_taken_as_resolved": "0.65 eV"}}, "failed": {"barrier for electrons": "an error in a change of 1.63 eV, against a bar of 0.50 and 1.60 for predicting no change"}}, "known_limit": "Against 12 measured cases on GaN and SiC, ten of this method's conduction edges were within about 0.8 eV, as often high as low. MgO's was about 3 eV too low, and that of an oxide of Al and Ti 1.5 eV too high. So a change in the barrier for electrons between insulators was no better than predicting none.", "caveats": ["By our own rule, a cell is partly crystallised if its cations' strongest Bragg peak is over half a perfect crystal's. Glassy ones have 0.15 to 0.4 of it, and some lie between.", "The hybrid's gaps of these glasses can miss those of real films by about 2 eV either way. Silica's is 9.9 eV against a measured 8.9 (Afanas'ev and Stesmans, 2000), and MgO's barriers on GaN are 2.3 eV for holes and 0.1 for electrons, against a measured 1.2 and 2.8 (Supardan and colleagues, 2019)."], "quench_ps": 13.8, "partly_crystallised": false, "density_g_cm3": 8.399, "optical_permittivity_zz": 4.445, "gap_ev": {"r2scan": 3.872, "hse06": 4.812, "dielectric_dependent_pbe0": 5.348, "dielectric_dependent_pbe0_with_vibrations": 5.293}, "cations": {"Hf": {"anions_around": 6.083, "median_bond_angstrom": 2.107}, "La": {"anions_around": 7.5, "median_bond_angstrom": 2.503}}, "largest_force_left_ev_angstrom": 0.053, "structure_from_learned_potential": {"lattice_angstrom": [[10.924, 0.0, 0.0], [0.0, 10.924, 0.0], [0.0, 0.0, 10.924]], "sites_fractional": [["O", 0.0111, 0.8446, 0.9654], ["Hf", 0.3193, 0.7245, 0.4838], ["O", 0.5891, 0.6478, 0.0103], ["O", 0.8873, 0.6816, 0.4081], ["La", 0.36, 0.4817, 0.885], ["O", 0.5869, 0.2452, 0.5001], ["O", 0.7773, 0.9614, 0.3512], ["O", 0.1675, 0.5993, 0.931], ["Hf", 0.1805, 0.4856, 0.5885], ["O", 0.3182, 0.4301, 0.471], ["Hf", 0.4887, 0.1382, 0.916], ["Hf", 0.7939, 0.5357, 0.3422], ["Hf", 0.3028, 0.1662, 0.119], ["O", 0.1424, 0.4882, 0.2271], ["O", 0.5051, 0.6713, 0.5278], ["Hf", 0.4958, 0.8027, 0.9137], ["O", 0.2591, 0.8064, 0.3118], ["Hf", 0.7628, 0.6116, 0.0673], ["La", 0.6669, 0.7864, 0.4366], ["O", 0.3964, 0.6055, 0.3381], ["O", 0.3546, 0.144, 0.4965], ["O", 0.0806, 0.0748, 0.8682], ["N", 0.2854, 0.2614, 0.2811], ["O", 0.4967, 0.9678, 0.0273], ["Hf", 0.0178, 0.0452, 0.6887], ["N", 0.6676, 0.614, 0.2445], ["La", 0.0734, 0.6931, 0.2529], ["La", 0.6513, 0.5952, 0.7233], ["Hf", 0.7198, 0.1055, 0.4691], ["O", 0.8036, 0.3541, 0.3066], ["O", 0.6587, 0.8285, 0.8231], ["O", 0.9948, 0.525, 0.6407], ["O", 0.4072, 0.0581, 0.2528], ["Hf", 0.3112, 0.4452, 0.2692], ["Hf", 0.4593, 0.2012, 0.3594], ["O", 0.731, 0.1659, 0.6717], ["Hf", 0.8659, 0.7988, 0.8661], ["O", 0.1274, 0.2248, 0.0678], ["N", 0.9017, 0.1255, 0.5041], ["Hf", 0.9613, 0.9832, 0.391], ["O", 0.7967, 0.7259, 0.636], ["O", 0.3858, 0.9064, 0.8106], ["O", 0.5033, 0.2182, 0.0989], ["O", 0.9064, 0.5604, 0.1819], ["La", 0.6835, 0.9915, 0.1341], ["Hf", 0.4945, 0.6431, 0.1716], ["O", 0.6733, 0.084, 0.9135], ["O", 0.9913, 0.3811, 0.9441], ["N", 0.1775, 0.4084, 0.7657], ["O", 0.1688, 0.9311, 0.7023], ["O", 0.1665, 0.1381, 0.615], ["La", 0.8871, 0.3327, 0.5811], ["O", 0.6949, 0.5139, 0.4979], ["Hf", 0.5073, 0.4909, 0.4692], ["Hf", 0.363, 0.894, 0.192], ["O", 0.99, 0.8851, 0.2375], ["O", 0.3749, 0.7559, 0.0608], ["O", 0.2381, 0.9946, 0.0918], ["O", 0.3869, 0.4987, 0.1082], ["N", 0.5172, 0.3835, 0.305], ["O", 0.0139, 0.7217, 0.764], ["O", 0.0823, 0.3556, 0.4754], ["O", 0.8606, 0.9617, 0.7678], ["Hf", 0.5776, 0.2798, 0.6851], ["Hf", 0.9708, 0.7088, 0.5774], ["O", 0.2684, 0.638, 0.6416], ["Hf", 0.0328, 0.5331, 0.8365], ["Hf", 0.6706, 0.0015, 0.74], ["Hf", 0.1207, 0.255, 0.8729], ["N", 0.4927, 0.1074, 0.7284], ["Hf", 0.3291, 0.0177, 0.6505], ["O", 0.3658, 0.8891, 0.5341], ["O", 0.7858, 0.7996, 0.0406], ["O", 0.5288, 0.8215, 0.2482], ["La", 0.7917, 0.2706, 0.9022], ["O", 0.6393, 0.1493, 0.2952], ["O", 0.1294, 0.6502, 0.4634], ["La", 0.1963, 0.805, 0.864], ["O", 0.4944, 0.4415, 0.6487], ["O", 0.5478, 0.3094, 0.8691], ["O", 0.8372, 0.1645, 0.0999], ["O", 0.7337, 0.3954, 0.7286], ["O", 0.7299, 0.416, 0.0601], ["Hf", 0.6473, 0.3133, 0.193], ["O", 0.4524, 0.6534, 0.8177], ["O", 0.0012, 0.8908, 0.5414], ["Hf", 0.1804, 0.2061, 0.4396], ["O", 0.9689, 0.2306, 0.7496], ["O", 0.648, 0.9617, 0.5582], ["La", 0.0208, 0.0225, 0.0773], ["O", 0.085, 0.1043, 0.3229], ["O", 0.3127, 0.2121, 0.93], ["La", 0.9857, 0.3508, 0.1722], ["O", 0.8465, 0.6053, 0.8929]]}, "structure_after_r2scan": {"lattice_angstrom": [[10.832, 0.16, -0.049], [0.16, 11.166, 0.169], [-0.049, 0.169, 10.828]], "sites_fractional": [["O", 0.0168, 0.8304, 0.9589], ["Hf", 0.3261, 0.7229, 0.4841], ["O", 0.5918, 0.6562, 0.0146], ["O", 0.8786, 0.6906, 0.4062], ["La", 0.3628, 0.4842, 0.8732], ["O", 0.5759, 0.2482, 0.5047], ["O", 0.7808, 0.9701, 0.3602], ["O", 0.1725, 0.5925, 0.9197], ["Hf", 0.1808, 0.4835, 0.5787], ["O", 0.3204, 0.4217, 0.4673], ["Hf", 0.4839, 0.1454, 0.9331], ["Hf", 0.7987, 0.5411, 0.3479], ["Hf", 0.2479, 0.1506, 0.1406], ["O", 0.1453, 0.4978, 0.2175], ["O", 0.5116, 0.6634, 0.5205], ["Hf", 0.5005, 0.8049, 0.9137], ["O", 0.2649, 0.8055, 0.3121], ["Hf", 0.7665, 0.6178, 0.0685], ["La", 0.6634, 0.7979, 0.4395], ["O", 0.3937, 0.5982, 0.3369], ["O", 0.3539, 0.1337, 0.4903], ["O", 0.0966, 0.0691, 0.8602], ["N", 0.2781, 0.2672, 0.2795], ["O", 0.4939, 0.9685, 0.0231], ["Hf", 0.0188, 0.0441, 0.6841], ["N", 0.6639, 0.6086, 0.25], ["La", 0.074, 0.7015, 0.2503], ["La", 0.649, 0.5926, 0.7172], ["Hf", 0.7221, 0.1078, 0.4807], ["O", 0.8188, 0.3594, 0.3217], ["O", 0.6612, 0.8333, 0.8223], ["O", 0.9918, 0.5263, 0.6346], ["O", 0.4066, 0.0669, 0.2335], ["Hf", 0.3156, 0.4455, 0.2595], ["Hf", 0.4568, 0.2021, 0.3541], ["O", 0.7285, 0.1668, 0.6712], ["Hf", 0.8652, 0.7921, 0.8577], ["O", 0.0874, 0.2084, 0.061], ["N", 0.9122, 0.1258, 0.5092], ["Hf", 0.9661, 0.9915, 0.3844], ["O", 0.7941, 0.7284, 0.6362], ["O", 0.3846, 0.8992, 0.8032], ["O", 0.5748, 0.2097, 0.087], ["O", 0.9089, 0.5684, 0.189], ["La", 0.6747, 0.0122, 0.1438], ["Hf", 0.4921, 0.6459, 0.1726], ["O", 0.6836, 0.0833, 0.9179], ["O", 0.9898, 0.3851, 0.9382], ["N", 0.1751, 0.4015, 0.7598], ["O", 0.1694, 0.9265, 0.6869], ["O", 0.1708, 0.1427, 0.6232], ["La", 0.884, 0.3348, 0.5836], ["O", 0.7016, 0.5006, 0.5031], ["Hf", 0.5114, 0.4828, 0.4634], ["Hf", 0.3634, 0.8971, 0.1881], ["O", 0.987, 0.8951, 0.2316], ["O", 0.3736, 0.7644, 0.0597], ["O", 0.2129, 0.9793, 0.1032], ["O", 0.3925, 0.5083, 0.1015], ["N", 0.5172, 0.3767, 0.2997], ["O", 0.0151, 0.7175, 0.7567], ["O", 0.0787, 0.3583, 0.4714], ["O", 0.8672, 0.9605, 0.7698], ["Hf", 0.5711, 0.2798, 0.6889], ["Hf", 0.9697, 0.7111, 0.5714], ["O", 0.2735, 0.6259, 0.6387], ["Hf", 0.0341, 0.5305, 0.8295], ["Hf", 0.6694, 0.0075, 0.7498], ["Hf", 0.113, 0.2516, 0.8666], ["N", 0.4903, 0.1086, 0.7431], ["Hf", 0.332, 0.0113, 0.6487], ["O", 0.3757, 0.8807, 0.5362], ["O", 0.7943, 0.7964, 0.0366], ["O", 0.5284, 0.8216, 0.2532], ["La", 0.7803, 0.2767, 0.9157], ["O", 0.6381, 0.1496, 0.3102], ["O", 0.1281, 0.6501, 0.4611], ["La", 0.1996, 0.7962, 0.8547], ["O", 0.4913, 0.4433, 0.6484], ["O", 0.5286, 0.3141, 0.8695], ["O", 0.8284, 0.1755, 0.123], ["O", 0.7265, 0.39, 0.7359], ["O", 0.7447, 0.4228, 0.0695], ["Hf", 0.6697, 0.3126, 0.2026], ["O", 0.459, 0.6582, 0.8189], ["O", 0.002, 0.8873, 0.5294], ["Hf", 0.1787, 0.2086, 0.4442], ["O", 0.9604, 0.2253, 0.7584], ["O", 0.6463, 0.9681, 0.5649], ["La", 0.9938, 0.009, 0.05], ["O", 0.1022, 0.1056, 0.318], ["O", 0.3079, 0.2092, 0.9707], ["La", 0.988, 0.3616, 0.1737], ["O", 0.8452, 0.6047, 0.8908]]}, "run_times": ["r²SCAN and HSE06 on the channel's crystal in our DFT code (4 atoms): 11 s on 16 vCPUs (Intel Xeon).", "melt, quench and vibrations of the glass with PET-MAD, 6 runs (94 atoms): 1,290 to 2,328 s each on 4 vCPUs (AMD EPYC, Intel Xeon).", "r²SCAN relaxation of the glass in our DFT code, 6 runs (94 atoms): 141 to 1,200 s each on 16 vCPUs (AMD EPYC, Intel Xeon).", "levels of the glass in our DFT code, once with HSE06 and twice with dielectric-dependent PBE0, 6 runs (94 atoms): 397 to 1,052 s each on 16 vCPUs (AMD EPYC, Intel Xeon).", "melt and quench of the insulator on the channel with PET-MAD, 10 runs (279 atoms): 992 to 2,519 s each on 16 vCPUs (AMD EPYC, Intel Xeon).", "r²SCAN relaxation of the stack in our DFT code, 10 runs (369 atoms): 475 to 1,015 s each on 16 vCPUs (AMD EPYC, Intel Xeon)."]}